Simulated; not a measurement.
{"formula": "Sr2GaNbO6", "space_group": "I4/m", "property": "point defect", "of": {"defect": "W on Nb's site"}, "method": {"name": "r²SCAN supercell at one k-point, searched from several starting structures in PBEsol, relaxed in VASP, given its energies by single points in our DFT code, corrected for its size, and set against HSE06's band edges", "program": "VASP 6.6.1 for the supercells' structures, with our DFT code for their energies, our DFT code for the band edges and the permittivity, and pydefect 0.10.1 for the correction", "known_error": "Twenty donors' levels were 0.15 eV from measured ones on average, but the seven deeper than 0.1 eV were 0.4 off and the worst 1.4; formation energies were 0.5 eV off for Schottky and Frenkel pairs, nearly all in halides, and a like calculation of neutral oxygen vacancies was 0.8 eV off. All those tests but the oxygen vacancies' had VASP's energies for the supercells, and not our DFT code's. The cells weren't relaxed again in our DFT code, which would usually change the energies only slightly. A capture's relaxation and emission peak are more sensitive to that."}, "notes": ["Charges from +1 to −3 were calculated, in a supercell of 60 atoms whose images lie 9.6 Å apart. There, at one mean-value k-point, away from Γ, VASP relaxed 16 defect structures with PBEsol, and then, with r²SCAN, the best at each charge that the defect held. A relaxation stops, often at its first step in the second functional, once it is predicted to gain under 4 meV more in the first or 8 meV in the second, and that gain is counted. One that runs out of steps may have up to 50 meV left. The size correction (after Kumagai and Oba) uses a static permittivity of 28 to 31 by axis.", "Spin–orbit coupling is left out, though it is strong in the 5d shell of W, so any level or spin that involves that shell is less sure.", "The remaining notes are on the crystal's structure and ground state.", "In a wide-gap oxide of Ti, V, Nb, Ta, Mo or W, the gap in r²SCAN is typically 0 to 15% below the measured edge of absorption, by our tests."], "caution": "Some of these results are doubtful; see the notes after them.", "values": {"host_band_gap_eV": 4.96, "stable_charges": [1, 0, -1], "further_charges_may_be_stable": true, "transition_levels": [{"charges": "+1/0", "above_valence_band_eV": 4.05, "below_conduction_band_eV": 0.91}, {"charges": "0/-1", "above_valence_band_eV": 4.46, "below_conduction_band_eV": 0.5}], "formation_energy_with_fermi_level_at_valence_band_top_eV": {"+1": -3.36, "0": 0.69, "-1": 5.15, "-2": 10.21}, "formation_energy_with_fermi_level_in_mid_gap_eV": -0.88, "growth_for_these_energies": {"favours_the_defect": "most", "chemical_potentials_from_elements_at_0_K_eV": {"W": -0.23, "Nb": -2.64}, "in_equilibrium_with": ["solid WGa₄ (structure by analogy)", "solid SrGa₂O₄ from the Materials Project", "solid SrWO₄ from the Materials Project", "solid Sr₇W₄O₁₉ from the Materials Project"]}, "unpaired_electrons": {"+1": 0, "0": 1, "-1": 2}, "capture_of_a_carrier": {"charge_before": 0, "captures": "hole", "zero_phonon_line_eV": 4.05, "relaxation_energy_eV": 0.99, "mean_phonon_energy_meV": 84, "huang_rhys_factor": 11.8, "classical_barrier_to_nonradiative_capture_eV": 2.37, "emission_peak_if_radiative_eV": 3.06, "emission_width_at_300_K_eV": 0.7}}, "structure": {"cell": {"a": 5.562, "c": 7.929}, "sites": [["Sr", "4d", 0, 0.5, 0.25], ["Ga", "2a", 0, 0, 0], ["Nb", "2b", 0, 0, 0.5], ["O", "4e", 0, 0, 0.2501], ["O", "8h", 0.2218, 0.2779, 0]], "relaxed_in": "r²SCAN", "starting_structure": "a calculated one from the Materials Cloud three-dimensional crystals database, as copied in the data set Massive Atomic Diversity"}, "ground_state": {"method": "r²SCAN", "program": "our DFT code", "energy_above_hull_meV_per_atom": 0, "magnetic_order": "none"}, "notes_on_the_results": {"notes": ["Aligned by the mean electrostatic potential, HSE06's valence-band top lies 0.75 eV below r²SCAN's, and its conduction-band bottom 0.35 eV above r²SCAN's, whose gap is 3.86 eV with the supercell's settings. Unless it is said below, a deep level stays put while those edges move, so its depth changes by that edge's shift.", "The formation energies and levels are from single points in our DFT code with r²SCAN, at the same k-point, on the structures that VASP relaxed: the perfect cell's and the defect's at charges of +1, 0, −1, −2 and −3. The elements' energies are our DFT code's too, as the chemical potentials are. The structures, the spins, the orbitals that decide which states count and the relaxation that follows a capture are VASP's. So are r²SCAN's own gap and band edges above, and the energy by which the perfect crystal traps a carrier, which therefore compares only roughly with the energies here.", "At a charge of +1, it has 6 O at 1.92 Å, where Nb had 6 O at 1.98 Å. At a charge of 0, with one unpaired electron and 76% of the atoms' spin on one W, it has 6 O at 1.92 to 2.00 Å, where Nb had 6 O at 1.98 Å. At a charge of −1, with two unpaired electrons and 78% of the atoms' spin on one W, it has 6 O at 2.00 to 2.04 Å, where Nb had 6 O at 1.98 Å.", "At a charge of 0 the defect can capture a hole from the valence-band top, which frees 4.05 eV. The atoms then move, by 1.7 amu^½ Å in mass-weighted distance, and give 0.99 eV to phonons, so the emission peaks at 3.06 eV. Of that relaxation, 0.43 eV is the correction for the cell's size, mostly for the ions' polarisation beyond it. The motion and its forces are only those within the cell. By the forces that set off that motion, the phonons' mean energy is 84 meV, and so the Huang–Rhys factor is 12. That makes the band 0.68 eV wide at half its height in the cold, and 0.70 eV at 300 K. The two states' parabolas cross 2.4 eV up, which is the classical barrier to capture without light. Any error in HSE06's gap passes into these energies. Stiff modes rule the phonons' mean energy, so the Huang–Rhys factor is a lower bound. This isn't the light of a transition within W's own d or f shells, which wasn't calculated. The hole is taken from its band's edge, though by this method it first traps itself in this crystal, by 0.39 eV, which would lower the zero-phonon line by as much. In our tests in GaN, this method's emission peaks were 0.15 to 0.9 eV too low.", "Where W has a partly filled d or f shell, its levels are less sure, since r²SCAN misplaces such a shell. At a charge of −3 a state with four unpaired electrons lay lowest in PBEsol, but had some of its charge in a band. So the one that was kept, with no unpaired electrons, may be an excited state, and that charge more stable than it seems.", "With the Fermi level at the valence-band top, the formation energy is 16.45 eV at a charge of −3. By these runs that charge is never stable, and in a larger cell the defect may not keep it.", "O₂ is taken as no richer than at 1000 K and 1 bar, and all else is at 0 K. With the Fermi level less than 3.36 eV above the valence-band top its energy is below zero, so it would form until it had pushed the Fermi level back.", "At a charge of −2, where it isn't stable, the last carriers may be the band's own, which only so small a cell holds near the defect. By this method, the last electron at a charge of −1 is bound hardly more deeply, if at all, than one that traps itself in the perfect crystal, which gains 0.55 eV with its self-interaction avoided. So it may belong or pass to the host, and that charge may not be stable. Each charge's spin was chosen at a k-point that splits degenerate levels, and in PBEsol unless another came close there, so a higher one may be the true one. Only the nearest neighbours are listed, so longer bonds may be left out. In such a compound of Nb, HSE06's gap may be too wide as well as too narrow, and the levels' depths err with it. The edges' error also passes into the formation energies of charged states, and of those with a shallow or localised carrier."]}, "run_times": {"this_property": ["Our DFT code, r²SCAN single point, 7 runs: from 7 s (10 atoms, 4×4×4 k-mesh) to 40 s (60 atoms, 1 k-point, charged cell) on 4 vCPUs, summing to 3.0 min.", "Our DFT code, HSE06 single point with band energies (10 atoms, 4×4×4 k-mesh, bands at 4 k-points): 27 s on 16 vCPUs (AMD EPYC).", "Our DFT code, r²SCAN single point with band energies (10 atoms, 6×6×6 k-mesh, bands at 4 k-points): 10 s on 4 vCPUs (AMD EPYC).", "Our DFT code, r²SCAN DFPT Γ-point phonons, permittivity and Born charges with their ground state (10 atoms, 4×4×4 k-mesh, further k-points of its own for the field's response): 14 s on 16 vCPUs (AMD EPYC).", "pydefect, finite-size charge corrections, 21 runs: 2 to 3 s each on 4 vCPUs (AMD EPYC), summing to 44 s.", "Its runs, timed or not, include those on the perfect crystal, and any on an element, but not those behind its hull of competing phases."]}}